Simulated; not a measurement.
{"formula": "Ca3PdAu3", "space_group": "C2/m", "property": "orbital make-up of the electronic states", "method": {"name": "r²SCAN, with Löwdin's projections of the states", "program": "our DFT code", "known_error": "In our tests on 61 crystals, our DFT code and VASP agreed within 0.05 eV on a centre and 1 point on a share nine times in ten, but another choice of orbitals often changes a share by 10 to 60% of itself, and typically moves a centre by 0.1 eV, or by 0.3 for an early metal's d and 0.7 for a metal's p."}, "notes": ["Our DFT code projects the states on free atoms' orbitals, made orthogonal by Löwdin's method, and our own script averages over energy, so counts and shares are approximate.", "A shell's centre is the mean energy of the middle 80% of its filled states, over all its element's atoms, and its marks are the means around their 10% and 90% points. Its count includes its share of the bonds, so a formally empty shell has one too.", "Energies are from the Fermi level, and states are counted down to −12 eV. A shell may have gaps between its marks, so its centre is a mean and needn't be a level. Weight in a distant band can pull a mark far out, and the centre too.", "Densities of states are of both spins, and are converged to about 5%, except beside narrow peaks and in dips. Those at the Fermi level are averaged over about 0.1 eV, so beside a steep edge they take in its tail.", "The empty d shell of Ca is projected on for the shares, and not for the counts.", "The d shell of Ca is wide enough to take in part of the neighbours' states, so its weight at the Fermi level can be too high.", "These states are calculated without spin–orbit coupling, which would split Au 5d."], "caution": "Some of these results are doubtful; see the notes after them.", "structure": {"cell": {"a": 10.882, "b": 4.128, "c": 15.375, "beta": 106.76}, "sites": [["Ca", "4i", 0.0282, 0, 0.389], ["Ca", "4i", 0.1084, 0, 0.9228], ["Ca", "4i", 0.2394, 0, 0.2379], ["Pd", "4i", 0.2785, 0, 0.6252], ["Au", "4i", 0.3664, 0, 0.4606], ["Au", "4i", 0.3866, 0, 0.9231], ["Au", "4i", 0.4865, 0, 0.7727]], "relaxed_in": "r²SCAN", "starting_structure": "a calculated one from the Alexandria database"}, "values": {"filled_shells": {"Pd 4d": {"electrons_per_atom": 9.6, "centre_eV": -2.58, "lower_mark_eV": -4.7, "upper_mark_eV": -1.8}, "Au 5d": {"electrons_per_atom": 9.8, "centre_eV": -4.72, "lower_mark_eV": -5.5, "upper_mark_eV": -3.4}}, "states_at_the_fermi_level_per_eV_per_atom": 0.32, "mean_states_per_eV_per_atom_in_ranges_from_the_fermi_level": {"−1.5 to 0 eV": 0.31, "−0.3 to 0 eV": 0.3, "0 to 0.3 eV": 0.45, "0 to 1.5 eV": 0.55}, "shares_at_the_fermi_level_percent": {"Ca 3d": 38, "Pd 4d": 5, "Au 5d": 5, "the rest": 52}, "states_at_the_fermi_level_per_eV_per_atom_of_its_element": {"Ca 3d": 0.29, "Pd 4d": 0.12, "Au 5d": 0.036}}, "ground_state": {"method": "r²SCAN", "program": "our DFT code", "energy_above_hull_meV_per_atom": 26, "magnetic_order": "none"}, "notes_on_the_results": {"notes": ["Within 1.5 eV of the Fermi level the density of states, per eV and atom and averaged over about 0.1 eV, is highest (0.70) at +0.95 eV. Within 1.5 eV of the Fermi level it is lowest (0.26) at −0.85 eV.", "The rest of the states lies in shells that aren't named, such as most elements' outer s, or in no orbital, as between the atoms. At the Fermi level it is so large that the named shells are a poor description. Most metals' empty p shells aren't projected on, so their neighbours' counts and shares take in part of that weight."]}, "run_times": {"this_property": ["Our DFT code, r²SCAN single point with density of states, 2 runs (14 atoms, 9×9×9 k-mesh, 17×17×17 k-mesh for the density of states): 8.8 to 10 min each on 16 vCPUs (Intel Xeon).", "Of these, the runs added for the analysis of the shells (methods run: r²SCAN) used 2.4 vCPU-hours.", "Of these, the runs added for the analysis of the Fermi level (methods run: r²SCAN) used 2.7 vCPU-hours.", "A calculation may also rest on runs that weren't added for it."]}}